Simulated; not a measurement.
{"formula": "SnIrTe", "space_group": "P2_1/c", "property": "Bader charges", "method": {"name": "r²SCAN, with Bader's analysis of the density", "program": "our DFT code", "known_error": "In our tests on over 100 crystals, our DFT code's and VASP's mean charges of an element differed by 0.01 e in the median, and by about 0.3 e at most, in perchlorates, where our DFT code's match a calculation with all the electrons."}, "notes": ["A Bader charge is not an oxidation state: in a salt it's usually smaller, and in an alloy it also counts how the atoms share the space.", "Our own script averages the atoms' charges, and gives any maximum of the density on a bond between two like atoms of a non-metal or metalloid to those atoms.", "The values leave out spin–orbit coupling."], "caution": "The crystal's structure or ground state is in some doubt; see the notes after the results.", "structure": {"cell": {"a": 6.692, "b": 6.634, "c": 6.822, "beta": 115.48}, "sites": [["Sn", "4e", 0.1516, 0.1512, 0.3328], ["Ir", "4e", 0.2343, 0.5025, 0.2126], ["Te", "4e", 0.3449, 0.6271, 0.6254]], "relaxed_in": "r²SCAN", "starting_structure": "a calculated one from the Alexandria database"}, "values": {"mean_charges_e": {"Sn": 0.77, "Ir": -0.74, "Te": -0.02}, "mean_basin_volumes_Å3": {"Sn": 20.3, "Ir": 21.7, "Te": 26.4}}, "ground_state": {"method": "r²SCAN", "program": "our DFT code", "energy_above_hull_meV_per_atom": 2, "magnetic_order": "none"}, "notes_on_the_results": {"notes": ["The remaining notes are on the crystal's structure and ground state.", "Without spin–orbit coupling, a narrow gap in r²SCAN of a compound of Sb, Te, Hg or Tl can be too wide as well as too narrow."]}, "run_times": {"this_property": ["Our DFT code, r²SCAN single point with Bader charges (12 atoms, 150 k-points): 33 s on 4 vCPUs (AMD EPYC)."]}}